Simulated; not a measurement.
{"formula": "La2PdAg", "space_group": "Amm2", "property": "relaxed structure and formation energy", "method": {"name": "r²SCAN", "program": "dft", "known_error": "On alloys and other crystals with few anions or none in our tests, it missed measured formation enthalpies by 0.05 eV per atom and volumes by 1.5% on average. Its competing phases and elements may have used any of our builds. Put on one zero, their energies agreed within 0.13 meV per atom in nine of ten, but about one magnetic run in fifty ended in another state."}, "notes": ["A learned potential took the relaxation's first steps, and DFT finished it. No distortion of lower symmetry was looked for, except any that an order of spins or orbitals brings, so the crystal may be unstable against one.", "The hull is built from a list of measured and predicted phases of these elements, in the same method. Most of those were relaxed by a learned potential and then loosely by DFT, which in a few left the potential's cell as it was.", "In our tests the cohesive energies of 22 transition metals missed by 0.4 eV per atom on average, and a compound carries its elements' errors in proportion.", "The states at the Fermi level are averaged over about 0.1 eV.", "A label such as La1 counts that element's sites, in the structure's order.", "The formation energy is relative to double hcp La, fcc Pd (ferromagnetic in r²SCAN, unlike the real metal; the moments lower that metal by about 10 meV per Pd atom) and fcc Ag."], "caution": "Some of these results are doubtful; see the notes after them.", "values": {"formation_energy_eV_per_atom": -0.53, "energy_above_hull_meV_per_atom": 27, "cohesive_energy_eV_per_atom": 4.24, "band_gap_eV": 0.0, "states_at_fermi_level_per_eV_per_atom": 0.98, "unenhanced_sommerfeld_coefficient_mJ_per_K2_per_mol_of_atoms": 2.31, "density_g_per_cm3": 7.5, "volume_Å3_per_atom": 27.23, "magnetic_order": "none", "dimensions_of_bonding": 3, "is_polar": true, "nearest_neighbours_Å": {"Pd–Ag": 3.01, "La–Ag": 3.15, "La–Pd": 3.17}, "neighbours": {"La1": "3 Pd (1 at 3.17 and 2 at 3.18 Å), 4 Ag at 3.20 Å and 8 La (2 at 3.89, 2 at 4.04 and 4 at 4.05 Å)", "La2": "3 Ag (2 at 3.15 and 1 at 3.20 Å), 4 Pd at 3.19 Å and 8 La (2 at 3.89, 2 at 4.04 and 4 at 4.05 Å)", "Pd": "2 Ag at 3.01 Å and 7 La (1 at 3.17, 2 at 3.18 and 4 at 3.19 Å)", "Ag": "2 Pd at 3.01 Å and 7 La (2 at 3.15 and 5 at 3.20 Å)"}, "lowest_mixture_of_other_formulas": [{"formula": "LaPd", "space_group": "Cmcm", "share_of_atoms": 0.5, "formation_energy_eV_per_atom": -0.844, "structure_is_from": "the Materials Project"}, {"formula": "LaAg", "space_group": "Pnma", "share_of_atoms": 0.5, "formation_energy_eV_per_atom": -0.268, "structure_is_by_analogy": true}], "energy_above_that_mixture_meV_per_atom": 27}, "structure": {"cell": {"a": 4.8, "b": 4.035, "c": 11.245}, "sites": [["La", "2a", 0, 0, 0], ["La", "2b", 0.5, 0, 0.272], ["Pd", "2a", 0, 0, 0.7181], ["Ag", "2b", 0.5, 0, 0.5563]], "relaxed_in": "r²SCAN", "before_relaxation": {"source": "a calculated one from the Open Quantum Materials Database", "space_group": "Amm2", "cell": {"a": 4.779, "b": 4, "c": 11.294}, "sites": [["La", "2a", 0, 0, 0], ["La", "2b", 0.5, 0, 0.2728], ["Pd", "2a", 0, 0, 0.7238], ["Ag", "2b", 0.5, 0, 0.5548]]}}, "notes_on_the_results": {"notes": ["Another structure of this formula, one built by analogy with a form of La₂CoAg, in space group P2_1/m, lies 20 meV per atom below the crystal. That structure has a formation energy of −0.549 eV per atom and 27.3 Å³ per atom, and is listed with 8 atoms in its primitive cell. On its own mesh of k-points, that structure's gap is zero in r²SCAN.", "No lower state came from starting with parallel or opposed spins."]}, "run_times": {"relaxation_and_ground_state": ["The learned potential PET-MAD, first guess at the structure, which DFT may not use (4 atoms): 19 s on 4 vCPUs (AMD EPYC).", "r²SCAN single point, 14 runs: from 10 s (4 atoms, 320 k-points, light settings) to 69 s (8 atoms, 160 k-points, spin-polarised, light settings) on 4 vCPUs (Intel Xeon), summing to 6.4 min.", "r²SCAN single point, 2 runs (8 atoms, 192 k-points, spin-polarised, light settings): 22 to 31 s each on 16 vCPUs (Intel Xeon).", "r²SCAN relaxation (4 atoms, 420 k-points, 6 steps): 29 s on 4 vCPUs (Intel Xeon).", "r²SCAN relaxation (4 atoms, 1,920 k-points, 6 steps): 36 s on 16 vCPUs (Intel Xeon).", "r²SCAN single point with band energies (4 atoms, 420 k-points, bands at 318 k-points): 14 s on 4 vCPUs (AMD EPYC).", "Together these used 54 vCPU-minutes."]}}